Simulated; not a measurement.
{"material": "amorphous Ge₁₇Se₈₃", "family": "infrared chalcogenide glasses", "design": {"base": "Se", "second": "Ge", "second_percent": 17, "third": null, "third_percent": 0, "fourth": null, "fourth_percent": 0}, "nominal_atomic_percent": {"Ge": 17.0, "Se": 83.0}, "method": "One cell of this glass, which learned potentials quenched from the melt and DFT then relaxed. One cell's values scatter about the glass's. The melts were cooled under a load, which was chosen to bring six trial glasses near their measured densities. So fast a quench leaves more disorder than a real glass has, and the composition may really crystallise or unmix. VASP then calculated the cells in r²SCAN+rVV10 at one k-point, without spin. A cell counts as relaxed if no force is over 0.15 eV/Å. A learned potential proposes how the ions follow a strain or a field, and directions in which it slides are pinned. That can leave one cell's modulus a fifth too high. The moduli are Voigt's averages, an upper bound. Neighbours are counted within 0.4 Å of the sum of their covalent radii but not across four-membered rings, and their means are over the atoms. The mean bond length averages each kind of bond's median. The formation energy is from the elements' crystals and molecules, whose runs had their own cutoff and k-meshes, with no correction. The electrons' responses are plain r²SCAN's. The spectrum is of independent electrons on a finer mesh, with the empty bands raised by HSE06's shift. Tauc's line is fitted where α is 100,000 to 400,000 per cm. The index is at 1550 nm, from that spectrum alone. The index leaves out the defects' absorption, below the Tauc gap or under 0.25 eV in r²SCAN. A nearly gapless cell's index can be a fifth from the others'.", "check_against_measurements": {"summary": "Against measurements on chalcogenide films and glasses, this method's mean error, and its root-mean-square error in a change, were: density 3% low and 4% (32 cases, and 1 with no value); Young's modulus 14% low and 20% (32 cases); index 7% high and 11% (18 cases); dielectric constant κ 4% high and 24% (8 cases, and 2 with no value); Tauc gap 22% low and 29% (27 cases). Over amorphous materials of all sorts, they were 1% high and 2% for 50 bond lengths, and 1% high and 13% for 53 coordination numbers. Between like materials the Tauc gap did no better than predicting no change. There were too few cases to judge dielectric constant κ. No formation energy or thermal conductivity was compared.", "properties": {"density": {"bar": "met", "least_change_taken_as_resolved": "10%"}, "Young's modulus": {"bar": "missed, with an error in a change of 20%, against a bar of 13% and 44% for predicting no change", "least_change_taken_as_resolved": "22%"}, "refractive index": {"bar": "missed, with an error in a change of 11%, against a bar of 3.5% and 22% for predicting no change", "least_change_taken_as_resolved": "13%"}, "mean bond length": {"bar": "missed, with an error in a change of 2.7% among films, against a bar of 2% and 22% for predicting no change", "least_change_taken_as_resolved": "4%"}, "mean coordination number": {"bar": "missed, with an error in a change of 13% (15% among films), against a bar of 10% and 69% for predicting no change", "least_change_taken_as_resolved": "17%"}}, "failed": {"Tauc gap, between like materials": "an error in a change of 29%, against a bar of 9% and 24% for predicting no change"}}, "atoms_in_the_cell": {"Ge": 17, "Se": 83}, "density_g_per_cm3": 4.153, "youngs_modulus_gpa": 12.093, "mean_coordination": 2.34, "mean_bond_length_angstrom": 2.372, "formation_energy_ev_per_atom": -0.068, "bulk_modulus_gpa": 10.755, "shear_modulus_gpa": 4.606, "failures": [], "structure_from_the_learned_potential": {"cubic_cell_side_angstrom": 14.513, "positions_angstrom": {"Ge": [[1.222, 10.677, 13.014], [13.18, 3.876, 8.88], [13.319, 9.922, 11.415], [12.172, 7.239, 9.324], [4.303, 9.078, 13.649], [3.921, 2.332, 6.703], [7.321, 2.553, 12.866], [10.211, 0.761, 12.301], [6.663, 5.858, 12.317], [7.179, 3.405, 6.345], [11.322, 7.082, 2.603], [13.282, 1.574, 3.483], [10.341, 4.653, 6.975], [0.717, 2.704, 0.746], [4.49, 5.899, 6.199], [2.175, 14.272, 8.353], [7.694, 9.41, 13.2]], "Se": [[0.622, 2.624, 9.228], [8.911, 8.679, 7.11], [13.207, 1.44, 1.081], [10.877, 6.021, 14.102], [2.432, 0.598, 6.14], [8.815, 10.354, 8.771], [0.363, 13.947, 13.894], [6.253, 5.2, 7.622], [10.181, 5.961, 8.998], [0.13, 5.614, 13.663], [3.919, 0.606, 9.737], [8.098, 12.978, 4.788], [1.027, 3.531, 13.042], [10.123, 11.646, 12.301], [4.868, 11.439, 4.365], [9.08, 2.749, 7.562], [2.468, 11.947, 8.602], [11.316, 3.242, 10.235], [14.108, 6.89, 4.64], [4.259, 13.411, 14.084], [13.132, 7.822, 1.229], [13.458, 10.606, 13.659], [4.89, 11.927, 8.525], [3.73, 1.194, 13.867], [14.161, 5.962, 9.496], [9.33, 5.764, 5.087], [9.252, 8.237, 2.21], [1.686, 12.876, 12.234], [10.01, 12.176, 7.887], [13.946, 14.188, 4.777], [4.487, 13.445, 3.224], [6.83, 11.271, 12.009], [2.931, 7.051, 7.579], [3.662, 8.04, 3.25], [8.308, 13.557, 7.083], [7.836, 4.157, 4.216], [12.267, 1.291, 11.295], [11.678, 8.206, 11.421], [9.464, 10.148, 3.588], [5.47, 7.261, 4.505], [4.538, 8.218, 8.813], [5.831, 13.526, 1.299], [8.044, 0.536, 3.637], [11.134, 2.307, 4.16], [11.901, 7.611, 4.865], [7.381, 4.031, 10.997], [5.816, 3.372, 14.496], [1.221, 13.418, 1.492], [6.243, 9.043, 0.505], [12.332, 12.097, 2.33], [8.018, 7.661, 11.603], [4.76, 10.19, 11.583], [4.387, 5.941, 11.603], [7.884, 9.727, 5.269], [8.574, 0.372, 10.623], [9.991, 1.036, 2.508], [2.96, 10.029, 4.286], [1.077, 9.279, 11.086], [12.585, 4.061, 6.561], [2.558, 10.072, 0.381], [0.368, 4.574, 2.155], [3.328, 6.921, 13.426], [3.308, 4.093, 5.245], [12.476, 11.745, 10.114], [12.111, 12.784, 4.589], [6.792, 0.341, 12.164], [2.828, 1.782, 1.452], [0.528, 3.071, 4.011], [4.104, 2.843, 9.026], [10.648, 4.979, 1.729], [9.821, 10.049, 14.056], [0.001, 0.32, 9.123], [0.061, 11.484, 2.247], [14.435, 9.65, 7.648], [10.493, 13.467, 13.785], [5.187, 9.97, 7.333], [12.237, 8.865, 7.575], [9.532, 2.502, 13.738], [0.107, 8.471, 2.961], [6.962, 5.45, 0.114], [12.464, 4.762, 13.049], [5.973, 1.415, 6.021], [13.908, 11.887, 8.221]]}}, "structure_relaxed_by_dft": {"cubic_cell_side_angstrom": 14.604, "positions_angstrom": {"Ge": [[1.163, 10.703, 13.161], [13.215, 3.859, 8.91], [13.391, 9.983, 11.473], [12.245, 7.291, 9.325], [4.329, 9.237, 13.729], [3.932, 2.379, 6.809], [7.399, 2.66, 13.026], [10.224, 0.756, 12.356], [6.631, 5.969, 12.458], [7.176, 3.51, 6.347], [11.513, 7.185, 2.548], [13.273, 1.589, 3.476], [10.396, 4.707, 6.955], [0.702, 2.6, 0.778], [4.44, 5.969, 6.399], [2.291, 14.363, 8.491], [7.744, 9.518, 13.274]], "Se": [[0.615, 2.669, 9.329], [8.983, 8.731, 6.932], [13.199, 1.425, 1.099], [11.057, 6.114, 14.145], [2.452, 0.612, 6.275], [8.855, 10.378, 8.646], [0.307, 13.95, 14.038], [6.295, 5.263, 7.705], [10.236, 6.049, 8.961], [0.177, 5.373, 13.494], [4.084, 0.577, 9.819], [8.241, 13.024, 4.757], [0.999, 3.228, 13.102], [10.202, 11.754, 12.343], [4.851, 11.648, 4.513], [9.078, 2.854, 7.583], [2.594, 12.028, 8.749], [11.317, 3.219, 10.217], [14.197, 6.764, 4.663], [4.192, 13.401, 14.248], [13.44, 7.724, 1.244], [13.469, 10.668, 13.73], [5.027, 11.999, 8.576], [3.788, 1.121, 14.048], [14.191, 5.955, 9.536], [9.426, 5.812, 5.035], [9.458, 8.375, 2.135], [1.659, 12.893, 12.371], [10.08, 12.235, 7.92], [13.929, 14.293, 4.791], [4.559, 13.576, 3.241], [6.895, 11.394, 12.098], [2.973, 7.151, 7.844], [3.817, 8.212, 3.373], [8.401, 13.611, 7.063], [7.889, 4.217, 4.22], [12.237, 1.22, 11.213], [11.738, 8.278, 11.419], [9.548, 10.296, 3.523], [5.491, 7.373, 4.786], [4.714, 8.272, 8.941], [5.87, 13.428, 1.28], [8.086, 0.469, 3.582], [11.135, 2.362, 4.154], [12.022, 7.664, 4.831], [7.385, 4.135, 11.153], [5.916, 3.425, 0.102], [1.123, 13.42, 1.556], [6.274, 9.085, 0.483], [12.303, 12.168, 2.328], [8.072, 7.717, 11.742], [4.84, 10.309, 11.653], [4.39, 6.111, 11.646], [7.899, 9.728, 5.095], [8.508, 0.331, 10.765], [9.974, 1.173, 2.445], [2.997, 10.188, 4.355], [1.059, 9.284, 11.231], [12.647, 4.053, 6.588], [2.549, 10.15, 0.429], [0.347, 4.525, 2.118], [3.276, 7.133, 13.426], [3.193, 4.19, 5.461], [12.587, 11.771, 10.076], [12.065, 12.926, 4.577], [6.79, 0.459, 12.378], [2.81, 1.676, 1.53], [0.492, 3.043, 3.977], [4.129, 2.831, 9.144], [10.77, 5.099, 1.7], [9.891, 10.165, 14.106], [0.158, 0.328, 9.406], [14.521, 11.488, 2.247], [14.597, 9.656, 7.716], [10.626, 13.559, 13.834], [5.246, 10.025, 7.394], [12.396, 8.941, 7.591], [9.675, 2.597, 13.738], [0.274, 8.301, 3.042], [6.878, 5.591, 0.18], [12.503, 4.784, 12.968], [5.973, 1.512, 6.008], [14.162, 11.943, 8.336]]}}, "run_times": ["melt and quench on a learned NEP in LAMMPS, and an anneal on PET-MAD-S 1.6, 6 runs (100 atoms): 714 to 1,225 s each on 4 vCPUs (AMD EPYC, Intel Xeon).", "r²SCAN+rVV10 relaxation in VASP, 6 runs (100 atoms): 388 to 1,290 s each on 16 vCPUs (AMD EPYC, Intel Xeon).", "r²SCAN response to a field in VASP, 4 runs (100 atoms): 1,010 to 2,191 s each on 16 vCPUs (AMD EPYC, Intel Xeon).", "r²SCAN+rVV10 force constants in VASP, 4 runs (100 atoms): 502 to 687 s each on 16 vCPUs (AMD EPYC, Intel Xeon).", "r²SCAN+rVV10 elastic constants in VASP, 6 runs (100 atoms): 728 to 1,919 s each on 16 vCPUs (AMD EPYC, Intel Xeon).", "HSE06 levels in VASP, 4 runs (100 atoms): 165 to 263 s each on 16 vCPUs (AMD EPYC, Intel Xeon).", "r²SCAN optical spectrum in VASP, 4 runs (100 atoms): 446 to 645 s each on 16 vCPUs (AMD EPYC, Intel Xeon)."]}